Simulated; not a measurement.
{"formula": "LaZr2Co2", "space_group": "I4/mmm", "property": "magnetic ordering temperature, exchange couplings and magnons", "method": {"name": "r²SCAN linear response, with a classical Monte Carlo", "program": "The DFT code and UppASD 6.0.2"}, "notes": ["The spins are turned slightly, with all the electrons free to relax, and the energy is mapped on E = −Σ J e·e over pairs of unit vectors, so a positive J favours parallel spins.", "The model leaves out anisotropy, which can hold a collinear order against a small gain.", "The Curie–Weiss temperature is much rougher than an ordering temperature, and can have the wrong sign where couplings compete.", "A coupling's neighbours are the number of such pairs that an atom of its first site has, on average.", "The remaining notes are on the crystal's structure and ground state.", "r²SCAN puts the magnetic metals Cr, Fe and Co too low in energy beside many of their compounds, so one that has been made can seem unstable, most of all where that element is among its competing phases."], "caution": "Some of these results are doubtful; see the notes after them.", "structure": {"cell": {"a": 4.474, "c": 10.181}, "sites": [["La", "2a", 0, 0, 0], ["Zr", "4d", 0, 0.5, 0.25], ["Co", "4e", 0, 0, 0.3858]], "relaxed_in": "r²SCAN", "starting_structure": "a calculated one from the Alexandria database"}, "values": {"neel_temperature_K": null, "mean_field_temperature_K": null, "curie_weiss_temperature_K": -24, "model_keeps_the_order": false, "magnon_bandwidth_meV": null, "mean_spins_by_hirshfeld_partitioning_μB": {"Co": 0.56}, "chief_couplings": [{"pair": "Co–Co", "distance_Å": 2.33, "neighbours": 1, "spins": "opposed", "J_meV": 3.59}, {"pair": "Co–Co", "distance_Å": 4.2, "neighbours": 4, "spins": "opposed", "J_meV": -4.75}, {"pair": "Co–Co", "distance_Å": 4.47, "neighbours": 4, "spins": "parallel", "J_meV": -0.46}, {"pair": "Co–Co", "distance_Å": 5.99, "neighbours": 8, "spins": "parallel", "J_meV": 0.9}, {"pair": "Co–Co", "distance_Å": 6.33, "neighbours": 4, "spins": "parallel", "J_meV": 1.04}, {"pair": "Co–Co", "distance_Å": 7.86, "neighbours": 1, "spins": "opposed", "J_meV": -1.31}, {"pair": "Co–Co", "distance_Å": 8.71, "neighbours": 16, "spins": "parallel", "J_meV": 0.23}]}, "ground_state": {"method": "r²SCAN", "program": "dft", "energy_above_hull_meV_per_atom": 202, "magnetic_order": "antiferromagnetic", "kind_of_order_is_decided_in_this_method": false}, "notes_on_the_results": {"notes": ["The state that began with all its spins parallel has lost its moments, and lies 2.3 meV per spin above this order in r²SCAN, which is far less than parallel spins do in the model. So its spins don't follow the model, and none of these values can be relied on.", "In this calculation it is a metal. The spins of Co are given the atoms' own moments, by Hirshfeld's partitioning, since the DFT code's figure for the moment that turns with each is much smaller, or of the other sign. The magnons depend on that choice, and are rough.", "All of one atom's couplings add up to: Co +33.1 meV. In such a sum each counts as positive where it favours this order. The model fades them out between 12 and 24 Å, and each sum is of the faded ones, though the chief couplings are given whole. In the model, parallel spins lie 20 meV per spin above this order, with the structure held.", "Cooled in UppASD, the model ends in a spiral or canted state, 2.4 meV per spin below this order. That gain is 12.5% of the cooled state's energy. In that state the Co–Co pairs at 5.99 Å that are parallel in this order have a mean cosine of +0.62, and the Co–Co pairs at 8.06 Å that are opposed in this order have a mean cosine of +0.54.", "In a classical Monte Carlo (UppASD) the cooled state orders at 126 K, against 146 K in mean field. Since that state isn't the collinear order that was calculated, neither of its temperatures is given as a value. Couplings from small turns may not hold so far from the calculated order, so they suggest only that turning some spins would lower it. Moments this small change their size as they turn, which the model leaves out, so the temperatures may be wrong by a factor of two or more.", "The response is on a k-mesh of 864 points, with a smearing of 0.1 eV.", "A metal's distant couplings converge slowly. In our test on 142 metals of up to 16 atoms, by the force theorem, a k-mesh 1.5 times as fine, with the couplings faded out by 36 Å, changed the mean-field temperature by a median 1%. It changed those stiffnesses and magnon speeds that we would give as values by a median 3%, and one in ten by over 14%, and it reversed the order's stability against small turns in 9 of the metals.", "The remaining notes are on the crystal's structure and ground state.", "The magnetic order is undecided, since the lowest states are too close to rank with confidence. DFT often gives a metal weak moments that the real one lacks, so this one's may not be real."]}, "run_times": {"this_property": ["r²SCAN single point (5 atoms, 147 k-points, spin-polarised, light settings): 12 s on 4 vCPUs (Intel Xeon).", "r²SCAN single point with exchange couplings (5 atoms, 864 k-points, spin-polarised): 12 min on 8 vCPUs (Intel Xeon).", "UppASD, classical Heisenberg Monte Carlo temperature scan with the model's ground state (2 spins and 1,117 couplings per cell, supercells of some thousands of spins): 11 min on 2 vCPUs (AMD EPYC).", "Together these used 1.9 vCPU-hours."]}}